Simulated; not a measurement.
{"formula": "Ba4B11O20F", "space_group": "Cmc2_1", "property": "the band gap as a Kohn–Sham gap plus an explicit derivative discontinuity", "method": {"name": "the GLLB-SC potential, starting from the crystal as relaxed in r²SCAN", "program": "GPAW 26.7.0", "in_general": "Kuisma and colleagues' potential (2010) models exact exchange, and jumps when an electron is added. It runs self-consistently on the ground state's structure, in any antiferromagnetic order, without spin–orbit coupling. Against measured gaps (Tran and Blaha's list, 2017), at measured cells, ours err by 0.35 eV without bias for 29 common s–p semiconductors. They average 0.8 eV too high for 19 wide-gap insulators, and 0.9 too low for four copper(I) compounds. GPAW gives the levels and the discontinuity, and our own scripts find the band edges. Any check in JDFTx uses pseudopotentials from an atomic solver of our own, since it can't read GPAW's files."}, "values": {"band_gap_in_GLLB-SC_in_eV": null, "excess_of_the_least_direct_gap_over_the_band_gap_in_GLLB-SC_in_eV": null}, "structure": {"cell": {"a": 18.841, "b": 10.727, "c": 8.648}, "sites": [["Ba", "4a", 0, 0.0845, 0], ["Ba", "4a", 0, 0.3283, 0.3689], ["Ba", "8b", 0.1728, 0.2519, 0.7037], ["B", "4a", 0, 0.3279, 0.7795], ["B", "8b", 0.0652, 0.4167, 0.0112], ["B", "8b", 0.148, 0.2536, 0.1033], ["B", "8b", 0.1627, 0.0993, 0.3143], ["B", "8b", 0.1798, 0.032, 0.0493], ["B", "8b", 0.19, 0.4671, 0.0295], ["O", "4a", 0, 0.2421, 0.6663], ["O", "4a", 0, 0.4761, 0.0544], ["O", "8b", 0.063, 0.369, 0.8481], ["O", "8b", 0.08, 0.3129, 0.1144], ["O", "8b", 0.1224, 0.4878, 0.5188], ["O", "8b", 0.1425, 0.1435, 0.0029], ["O", "8b", 0.1535, 0.0794, 0.4688], ["O", "8b", 0.1652, 0.0014, 0.214], ["O", "8b", 0.1713, 0.2185, 0.262], ["O", "8b", 0.203, 0.3409, 0.0395], ["O", "8b", 0.2434, 0.4471, 0.5291], ["F", "4a", 0, 0.0888, 0.2957]], "relaxed_in": "r²SCAN", "starting_structure": "a measured one from the Crystallography Open Database"}, "notes_on_the_results": {"notes": ["Band gap in GLLB-SC, by GPAW, on the structure that r²SCAN gave: not settled, since the electrons did not reach self-consistency."]}, "run_times": {"this_calculation": ["GPAW, GLLB-SC ground state and band-edge search, with its SCF unconverged (72 atoms, 16 k-points): 3.8 h on 16 vCPUs (Intel Xeon)."]}}